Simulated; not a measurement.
{"formula": "K3NaU3S8", "space_group": "R-3m", "property": "refractive index and optical absorption", "method": {"name": "r²SCAN+rVV10 by independent particles, moved to HSE06's gap, without excitons, local fields, phonons or spin–orbit coupling", "program": "dft", "known_error": "We have no test on magnets, and in our tests on 54 other crystals with direct gaps over 1.2 eV, it missed the refractive index measured below the gap by 3% on average."}, "notes": ["Spin–orbit coupling, which is left out, splits a partly filled f shell, and may change the gap and this spectrum markedly.", "The onsets share the error of HSE06's gap. We have no test on such magnets, and in our tests on four magnetic dioxides of actinides HSE06 missed the measured gap by 0.3 eV on average.", "Coordinates of k are in the reciprocal axes of the conventional cell.", "The remaining notes are on the crystal's structure and ground state.", "A partly filled 5f shell has several states in r²SCAN, and a calculation can end in one that is up to 0.1 eV per atom above the lowest, with another gap and another ranking of the magnetic orders.", "The ground state's moments on uranium are the spins alone, without the orbital moments that spin–orbit coupling brings. The real moments on uranium, and their order, may be quite different, or they may vanish.", "r²SCAN puts the filled 5f levels of uranium too high and the empty ones too low, so the real gap may be much wider than r²SCAN's.", "r²SCAN+rVV10 can choose the wrong magnetic order, or give one to a crystal that really has none."], "caution": "Some of these results are doubtful; see the notes after them.", "structure": {"cell": {"a": 8.104, "c": 21.638}, "sites": [["K", "9d", 0.5, 0, 0.5], ["Na", "3a", 0, 0, 0], ["U", "9e", 0.5, 0, 0], ["S", "6c", 0, 0, 0.2642], ["S", "18h", 0.1562, 0.8438, 0.6001]], "relaxed_in": "r²SCAN+rVV10", "starting_structure": "a calculated one from the Alexandria database"}, "values": {"refractive_index_at_long_wavelengths": 2.26, "electronic_permittivity": 5.12, "refractive_index_at_589_nm": 2.58, "refractive_index_at_589_nm_by_polarisation": {"across c": 2.81, "along c": 2.05}, "birefringence_at_long_wavelengths": 0.399, "birefringence_at_589_nm": 0.765, "abbe_number": null, "onset_of_direct_absorption_at_1_per_μm_eV": 2.48, "onset_above_band_gap_eV": 0.13, "onset_of_direct_absorption_at_10_per_μm_eV": 2.54, "direct_absorption_at_589_nm_per_μm": 0, "efficiency_of_an_ideal_solar_cell_0.5_μm_thick_by_direct_absorption_percent": 12.1}, "ground_state": {"method": "r²SCAN+rVV10", "program": "dft", "energy_above_hull_meV_per_atom": 39, "magnetic_order": "ferromagnetic", "kind_of_order_is_decided_in_this_method": false}, "notes_on_the_results": {"notes": ["Every transition is moved up by 1.86 eV, which makes the least direct gap 2.47 eV, as in HSE06. The band gap in HSE06 is 2.34 eV, and without phonons nothing is absorbed between the two.", "The transition across r²SCAN+rVV10's least direct gap, at a point near k = (0.25, 0.38, 0.83), is forbidden or nearly so: its Kane energy 2|p|²/m is under 0.01 eV. The first transition at that point whose mean Kane energy is 1 eV or more lies 3.06 eV higher. But absorption is strong just above that gap, so the transition across the least direct gap doesn't describe the edge.", "Some polarisation reaches 1 per μm at 2.47 eV, and at 3.04 eV all of them do, a spread of 0.57 eV. By axis, it is first reached at 2.47 eV across c and 3.04 eV along c.", "Up to 9 eV, the mean ε₂, smoothed by 0.1 eV, has peaks of 8.5 at 2.7 eV, 1.7 at 4.3 eV and 6.1 at 5.7 eV.", "The mean index rises by 1.4152 from 656 to 486 nm, for an Abbe number of 1.1, which doesn't count, since the crystal absorbs at or near those wavelengths.", "Sunlight (AM1.5G) offers 8.3 mA/cm² above the band gap of 2.34 eV, of which a film 500 nm thick on a mirror, with no reflection at its front, absorbs 6.4 by direct transitions. With only the radiative loss of a perfect absorber with that gap, a film's efficiency would be 12.1%. That is as uncertain as the absorption near the edge.", "The shift exceeds the gap that it corrects, so the strength of the absorption near the edge is uncertain. Where that absorption is strong, the index is uncertain too, even at long wavelengths. In a magnet one shift for all transitions is crude, and those within an ion's own shell, which colour many such crystals, are missing. With uranium, spin–orbit coupling could lower the edge by anything from almost nothing to about 1.2 eV, and no value from this spectrum is corrected for that. If p, d or f levels of uranium form a band edge, spin–orbit coupling mixes them, which can brighten a weak or forbidden transition, though not one that parity forbids, and can shrink the spread between polarisations. r²SCAN+rVV10 misplaces the f levels of uranium, so the transitions from or to them are unreliable.", "The remaining notes are on the crystal's structure and ground state.", "The magnetic order is undecided, since the lowest states are too close to rank with confidence."]}, "run_times": {"this_property": ["HSE06 single point with band energies, 2 runs (15 atoms, 16 k-points, bands at 4 k-points, spin-polarised): 3.5 min each on 16 vCPUs (Intel Xeon).", "PBEsol+U single point, 2 runs (15 atoms, 9 k-points, spin-polarised): 14 to 36 s each on 4 vCPUs (Intel Xeon).", "PBEsol+U search for the lowest filling of the orbitals (15 atoms, 9 k-points, spin-polarised, light settings): 3.7 min on 4 vCPUs (Intel Xeon).", "r²SCAN+rVV10 single point with independent-particle optics, 2 runs (15 atoms, 100 k-points, spin-polarised): 54 s (1 k-point for the optics, 60 empty bands) and 4.5 min (110 empty bands, k·p interpolation between the k-points) on 16 vCPUs (Intel Xeon).", "Together these used 3.6 vCPU-hours."]}}